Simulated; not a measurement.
{"material": "amorphous Ge₀.₇Hf₀.₃O₂ on 4H-SiC", "family": "amorphous insulators on GaN and silicon carbide", "design": {"channel": "4H-SiC", "host": "Ge", "guest": "Hf", "share": 0.3, "nitrogen": 0}, "what": "one periodic stack of amorphous Ge₀.₇Hf₀.₃O₂ and 4H-SiC(0001), with two interfaces", "formula": "Hf10C120Ge24H24O80Si120", "method": "Quenched from the melt with the learned potential PET-MAD, and partly relaxed in r²SCAN with the channel's inner planes held. The barriers use this stack's line-up, HSE06 edges for the channel, and dielectric-dependent PBE0 edges for the vibrating glass. The channel is two mirrored halves, whose backs are capped with hydrogen and face each other across a gap.", "check_against_measurements": {"summary": "Barriers for holes were compared with 18 photoemission values from three groups, mostly of simple oxides on GaN. A change of insulator within one group's values was 0.63 eV off, against 1.03 eV for predicting no change, but among the metal oxides alone it was hardly better than predicting no change. Barriers for electrons failed the same check (1.6 eV off, no better than no change), and oxynitrides, the interface's own dipole and the other properties are unchecked.", "properties": {"barrier for holes": {"bar": "missed, with an error in a change of 0.63 eV, where 0.5 was allowed and predicting no change gives 1.03", "least_change_taken_as_resolved": "0.65 eV"}}, "failed": {"barrier for electrons": "an error in a change of 1.63 eV, against a bar of 0.50 and 1.60 for predicting no change"}}, "known_limit": "Against 12 measured cases on GaN and SiC, ten of this method's conduction edges were within about 0.8 eV, as often high as low. MgO's was about 3 eV too low, and that of an oxide of Al and Ti 1.5 eV too high. So a change in the barrier for electrons between insulators was no better than predicting none.", "caveats": ["By our own rule, a cell is partly crystallised if its cations' strongest Bragg peak is over half a perfect crystal's. Glassy ones have 0.15 to 0.4 of it, and some lie between.", "The hybrid's gaps of these glasses can miss those of real films by about 2 eV either way. Silica's is 9.9 eV against a measured 8.9 (Afanas'ev and Stesmans, 2000), and MgO's barriers on GaN are 2.3 eV for holes and 0.1 for electrons, against a measured 1.2 and 2.8 (Supardan and colleagues, 2019)."], "quench_ps": 13.8, "partly_crystallised": false, "strongest_bragg_peak_of_the_cations": 0.248, "barriers_ev": {"electrons": 1.573, "holes": 1.873}, "r2scan_gap_at_one_k_point_ev": 0.005, "largest_force_left_ev_angstrom": 0.107, "structure_from_learned_potential": {"lattice_angstrom": [[9.228, 5.328, 0.0], [-9.228, 5.328, 0.0], [0.0, 0.0, 45.709]], "sites_fractional": [["Si", 0.0069, 0.5079, 0.5972], ["Si", 0.1807, 0.8366, 0.6009], ["Si", 0.9982, 0.0023, 0.6], ["Si", 0.1713, 0.3392, 0.5992], ["Si", 0.3303, 0.6644, 0.5974], ["Si", 0.3343, 0.1697, 0.5986], ["Si", 0.4999, 0.5051, 0.5986], ["Si", 0.6633, 0.8378, 0.6], ["Si", 0.5017, 0.0067, 0.5995], ["Si", 0.6676, 0.3394, 0.5985], ["Si", 0.8294, 0.6719, 0.6016], ["Si", 0.8404, 0.1839, 0.6029], ["C", 0.1695, 0.6707, 0.5836], ["C", 0.3374, 0.0064, 0.5849], ["C", 0.167, 0.1693, 0.5862], ["C", 0.3347, 0.5015, 0.584], ["C", 0.4972, 0.8378, 0.586], ["C", 0.5006, 0.3383, 0.5852], ["C", 0.6661, 0.6719, 0.5852], ["C", 0.8324, 0.0083, 0.5874], ["C", 0.6702, 0.1722, 0.5864], ["C", 0.8347, 0.5058, 0.5865], ["C", 0.0046, 0.8352, 0.5882], ["C", 0.0039, 0.3379, 0.5855], ["Si", 0.1672, 0.6676, 0.5436], ["Si", 0.3338, 0.0007, 0.5443], ["Si", 0.1665, 0.1669, 0.5447], ["Si", 0.3334, 0.5, 0.5437], ["Si", 0.4995, 0.8345, 0.5446], ["Si", 0.5, 0.3341, 0.5442], ["Si", 0.6667, 0.6677, 0.5446], ["Si", 0.8329, 0.0021, 0.5455], ["Si", 0.6677, 0.1672, 0.5449], ["Si", 0.8333, 0.5014, 0.5448], ["Si", 0.0008, 0.8333, 0.5458], ["Si", 0.0003, 0.3331, 0.5445], ["C", 0.1667, 0.5, 0.5308], ["C", 0.3333, 0.8333, 0.5308], ["C", 0.1667, 1.0, 0.5308], ["C", 0.3333, 0.3333, 0.5308], ["C", 0.5, 0.6667, 0.5308], ["C", 0.5, 0.1667, 0.5308], ["C", 0.6667, 0.5, 0.5308], ["C", 0.8333, 0.8333, 0.5308], ["C", 0.6667, 1.0, 0.5308], ["C", 0.8333, 0.3333, 0.5308], ["C", 0.0, 0.6667, 0.5308], ["C", 0.0, 0.1667, 0.5308], ["Si", 0.1667, 0.5, 0.4894], ["Si", 0.3333, 0.8333, 0.4894], ["Si", 0.1667, 1.0, 0.4894], ["Si", 0.3333, 0.3333, 0.4894], ["Si", 0.5, 0.6667, 0.4894], ["Si", 0.5, 0.1667, 0.4894], ["Si", 0.6667, 0.5, 0.4894], ["Si", 0.8333, 0.8333, 0.4894], ["Si", 0.6667, 1.0, 0.4894], ["Si", 0.8333, 0.3333, 0.4894], ["Si", 0.0, 0.6667, 0.4894], ["Si", 0.0, 0.1667, 0.4894], ["C", 0.1667, 0.6667, 0.4756], ["C", 0.3333, 0.0, 0.4756], ["C", 0.1667, 0.1667, 0.4756], ["C", 0.3333, 0.5, 0.4756], ["C", 0.5, 0.8333, 0.4756], ["C", 0.5, 0.3333, 0.4756], ["C", 0.6667, 0.6667, 0.4756], ["C", 0.8333, 0.0, 0.4756], ["C", 0.6667, 0.1667, 0.4756], ["C", 0.8333, 0.5, 0.4756], ["C", 0.0, 0.8333, 0.4756], ["C", 0.0, 0.3333, 0.4756], ["Si", 0.1667, 0.6667, 0.4343], ["Si", 0.3333, 0.0, 0.4343], ["Si", 0.1667, 0.1667, 0.4343], ["Si", 0.3333, 0.5, 0.4343], ["Si", 0.5, 0.8333, 0.4343], ["Si", 0.5, 0.3333, 0.4343], ["Si", 0.6667, 0.6667, 0.4343], ["Si", 0.8333, 0.0, 0.4343], ["Si", 0.6667, 0.1667, 0.4343], ["Si", 0.8333, 0.5, 0.4343], ["Si", 0.0, 0.8333, 0.4343], ["Si", 0.0, 0.3333, 0.4343], ["C", 1.0, 0.5, 0.4206], ["C", 0.1667, 0.8333, 0.4206], ["C", 0.0, 0.0, 0.4206], ["C", 0.1667, 0.3333, 0.4206], ["C", 0.3333, 0.6667, 0.4206], ["C", 0.3333, 0.1667, 0.4206], ["C", 0.5, 0.5, 0.4206], ["C", 0.6667, 0.8333, 0.4206], ["C", 0.5, 1.0, 0.4206], ["C", 0.6667, 0.3333, 0.4206], ["C", 0.8333, 0.6667, 0.4206], ["C", 0.8333, 0.1667, 0.4206], ["Si", 1.0, 0.5, 0.3792], ["Si", 0.1667, 0.8333, 0.3792], ["Si", 0.0, 0.0, 0.3792], ["Si", 0.1667, 0.3333, 0.3792], ["Si", 0.3333, 0.6667, 0.3792], ["Si", 0.3333, 0.1667, 0.3792], ["Si", 0.5, 0.5, 0.3792], ["Si", 0.6667, 0.8333, 0.3792], ["Si", 0.5, 1.0, 0.3792], ["Si", 0.6667, 0.3333, 0.3792], ["Si", 0.8333, 0.6667, 0.3792], ["Si", 0.8333, 0.1667, 0.3792], ["C", 0.1667, 0.6667, 0.3654], ["C", 0.3333, 0.0, 0.3654], ["C", 0.1667, 0.1667, 0.3654], ["C", 0.3333, 0.5, 0.3654], ["C", 0.5, 0.8333, 0.3654], ["C", 0.5, 0.3333, 0.3654], ["C", 0.6667, 0.6667, 0.3654], ["C", 0.8333, 0.0, 0.3654], ["C", 0.6667, 0.1667, 0.3654], ["C", 0.8333, 0.5, 0.3654], ["C", 0.0, 0.8333, 0.3654], ["C", 0.0, 0.3333, 0.3654], ["H", 0.1667, 0.6667, 0.342], ["H", 0.3333, 0.0, 0.342], ["H", 0.1667, 0.1667, 0.342], ["H", 0.3333, 0.5, 0.342], ["H", 0.5, 0.8333, 0.342], ["H", 0.5, 0.3333, 0.342], ["H", 0.6667, 0.6667, 0.342], ["H", 0.8333, 0.0, 0.342], ["H", 0.6667, 0.1667, 0.342], ["H", 0.8333, 0.5, 0.342], ["H", 0.0, 0.8333, 0.342], ["H", 0.0, 0.3333, 0.342], ["Si", 0.9973, 0.498, 0.9979], ["Si", 0.1652, 0.8338, 0.0012], ["Si", 0.9999, 0.0023, 0.0017], ["Si", 0.1673, 0.3306, 0.9995], ["Si", 0.333, 0.67, 0.9993], ["Si", 0.3332, 0.1693, 0.9998], ["Si", 0.5053, 0.502, 0.9996], ["Si", 0.6672, 0.8354, 0.0006], ["Si", 0.4961, 0.9976, 0.9987], ["Si", 0.6699, 0.3397, 0.999], ["Si", 0.8364, 0.6682, 0.9997], ["Si", 0.8311, 0.1712, 0.0004], ["C", 0.164, 0.6642, 0.0134], ["C", 0.3332, 0.0014, 0.0136], ["C", 0.1677, 0.1676, 0.0151], ["C", 0.3355, 0.5017, 0.0121], ["C", 0.4994, 0.8344, 0.014], ["C", 0.5028, 0.3355, 0.0138], ["C", 0.6695, 0.6685, 0.0136], ["C", 0.8316, 0.0037, 0.0144], ["C", 0.6629, 0.1682, 0.0126], ["C", 0.8352, 0.5018, 0.014], ["C", 0.9985, 0.8338, 0.0144], ["C", 0.0012, 0.3349, 0.0134], ["Si", 0.1657, 0.6654, 0.0546], ["Si", 0.3336, 0.0005, 0.0548], ["Si", 0.167, 0.167, 0.0554], ["Si", 0.3338, 0.5003, 0.0543], ["Si", 0.4996, 0.8336, 0.0549], ["Si", 0.5008, 0.3338, 0.0548], ["Si", 0.6672, 0.6667, 0.0549], ["Si", 0.8329, 0.001, 0.0552], ["Si", 0.6656, 0.1669, 0.0545], ["Si", 0.8339, 0.5004, 0.0548], ["Si", 0.9995, 0.833, 0.0553], ["Si", 0.0005, 0.3339, 0.0547], ["C", 0.1667, 0.5, 0.0687], ["C", 0.3333, 0.8333, 0.0687], ["C", 0.1667, 1.0, 0.0687], ["C", 0.3333, 0.3333, 0.0687], ["C", 0.5, 0.6667, 0.0687], ["C", 0.5, 0.1667, 0.0687], ["C", 0.6667, 0.5, 0.0687], ["C", 0.8333, 0.8333, 0.0687], ["C", 0.6667, 1.0, 0.0687], ["C", 0.8333, 0.3333, 0.0687], ["C", 0.0, 0.6667, 0.0687], ["C", 0.0, 0.1667, 0.0687], ["Si", 0.1667, 0.5, 0.1102], ["Si", 0.3333, 0.8333, 0.1102], ["Si", 0.1667, 1.0, 0.1102], ["Si", 0.3333, 0.3333, 0.1102], ["Si", 0.5, 0.6667, 0.1102], ["Si", 0.5, 0.1667, 0.1102], ["Si", 0.6667, 0.5, 0.1102], ["Si", 0.8333, 0.8333, 0.1102], ["Si", 0.6667, 1.0, 0.1102], ["Si", 0.8333, 0.3333, 0.1102], ["Si", 0.0, 0.6667, 0.1102], ["Si", 0.0, 0.1667, 0.1102], ["C", 0.1667, 0.6667, 0.124], ["C", 0.3333, 0.0, 0.124], ["C", 0.1667, 0.1667, 0.124], ["C", 0.3333, 0.5, 0.124], ["C", 0.5, 0.8333, 0.124], ["C", 0.5, 0.3333, 0.124], ["C", 0.6667, 0.6667, 0.124], ["C", 0.8333, 0.0, 0.124], ["C", 0.6667, 0.1667, 0.124], ["C", 0.8333, 0.5, 0.124], ["C", 0.0, 0.8333, 0.124], ["C", 0.0, 0.3333, 0.124], ["Si", 0.1667, 0.6667, 0.1653], ["Si", 0.3333, 0.0, 0.1653], ["Si", 0.1667, 0.1667, 0.1653], ["Si", 0.3333, 0.5, 0.1653], ["Si", 0.5, 0.8333, 0.1653], ["Si", 0.5, 0.3333, 0.1653], ["Si", 0.6667, 0.6667, 0.1653], ["Si", 0.8333, 0.0, 0.1653], ["Si", 0.6667, 0.1667, 0.1653], ["Si", 0.8333, 0.5, 0.1653], ["Si", 0.0, 0.8333, 0.1653], ["Si", 0.0, 0.3333, 0.1653], ["C", 1.0, 0.5, 0.1789], ["C", 0.1667, 0.8333, 0.1789], ["C", 0.0, 0.0, 0.1789], ["C", 0.1667, 0.3333, 0.1789], ["C", 0.3333, 0.6667, 0.1789], ["C", 0.3333, 0.1667, 0.1789], ["C", 0.5, 0.5, 0.1789], ["C", 0.6667, 0.8333, 0.1789], ["C", 0.5, 1.0, 0.1789], ["C", 0.6667, 0.3333, 0.1789], ["C", 0.8333, 0.6667, 0.1789], ["C", 0.8333, 0.1667, 0.1789], ["Si", 1.0, 0.5, 0.2203], ["Si", 0.1667, 0.8333, 0.2203], ["Si", 0.0, 0.0, 0.2203], ["Si", 0.1667, 0.3333, 0.2203], ["Si", 0.3333, 0.6667, 0.2203], ["Si", 0.3333, 0.1667, 0.2203], ["Si", 0.5, 0.5, 0.2203], ["Si", 0.6667, 0.8333, 0.2203], ["Si", 0.5, 1.0, 0.2203], ["Si", 0.6667, 0.3333, 0.2203], ["Si", 0.8333, 0.6667, 0.2203], ["Si", 0.8333, 0.1667, 0.2203], ["C", 0.1667, 0.6667, 0.2341], ["C", 0.3333, 0.0, 0.2341], ["C", 0.1667, 0.1667, 0.2341], ["C", 0.3333, 0.5, 0.2341], ["C", 0.5, 0.8333, 0.2341], ["C", 0.5, 0.3333, 0.2341], ["C", 0.6667, 0.6667, 0.2341], ["C", 0.8333, 0.0, 0.2341], ["C", 0.6667, 0.1667, 0.2341], ["C", 0.8333, 0.5, 0.2341], ["C", 0.0, 0.8333, 0.2341], ["C", 0.0, 0.3333, 0.2341], ["H", 0.1667, 0.6667, 0.2575], ["H", 0.3333, 0.0, 0.2575], ["H", 0.1667, 0.1667, 0.2575], ["H", 0.3333, 0.5, 0.2575], ["H", 0.5, 0.8333, 0.2575], ["H", 0.5, 0.3333, 0.2575], ["H", 0.6667, 0.6667, 0.2575], ["H", 0.8333, 0.0, 0.2575], ["H", 0.6667, 0.1667, 0.2575], ["H", 0.8333, 0.5, 0.2575], ["H", 0.0, 0.8333, 0.2575], ["H", 0.0, 0.3333, 0.2575], ["O", 0.5082, 0.2205, 0.6868], ["O", 0.8221, 0.9896, 0.9166], ["Ge", 0.841, 0.1794, 0.8043], ["O", 0.8397, 0.6626, 0.9634], ["O", 0.4072, 0.3018, 0.7334], ["Ge", 0.4965, 0.3726, 0.6996], ["O", 0.3364, 0.1866, 0.9651], ["Ge", 0.7423, 0.287, 0.7474], ["O", 0.8538, 0.0288, 0.7924], ["O", 0.7717, 0.0947, 0.8665], ["O", 0.1922, 0.4062, 0.8634], ["O", 0.4369, 0.6452, 0.6777], ["O", 0.0813, 0.7993, 0.7764], ["O", 0.0343, 0.5237, 0.6318], ["Ge", 0.9506, 0.3992, 0.66], ["O", 0.9813, 0.4878, 0.9619], ["O", 0.641, 0.8278, 0.6348], ["O", 0.3736, 0.8461, 0.7573], ["O", 0.1871, 0.7039, 0.6872], ["O", 0.6368, 0.5391, 0.6932], ["Ge", 0.7417, 0.9021, 0.7664], ["O", 0.039, 0.0818, 0.8627], ["Hf", 0.9754, 0.1453, 0.9399], ["O", 0.9854, 0.2784, 0.8278], ["O", 0.8479, 0.5278, 0.9171], ["O", 0.5597, 0.1377, 0.7445], ["Ge", 0.1439, 0.0496, 0.8873], ["O", 0.0579, 0.1216, 0.6869], ["Ge", 0.4881, 0.2675, 0.7685], ["Ge", 0.5964, 0.5127, 0.8508], ["O", 0.0462, 0.9208, 0.915], ["Hf", 0.9813, 0.227, 0.8723], ["O", 0.2695, 0.8341, 0.9162], ["O", 0.2872, 0.6711, 0.8717], ["O", 0.8529, 0.3177, 0.717], ["Ge", 0.0023, 0.839, 0.7482], ["O", 0.1231, 0.5748, 0.7404], ["O", 0.0582, 0.8513, 0.6705], ["O", 0.5564, 0.3336, 0.8555], ["O", 0.1314, 0.207, 0.9103], ["O", 0.9911, 0.0062, 0.967], ["Ge", 0.0437, 0.4111, 0.7233], ["Ge", 0.5024, 0.6845, 0.8113], ["O", 0.0843, 0.4078, 0.6844], ["O", 0.487, 0.9852, 0.963], ["O", 0.0594, 0.7101, 0.8857], ["Hf", 0.3594, 0.799, 0.6648], ["O", 0.4882, 0.5056, 0.6349], ["Ge", 0.3984, 0.8312, 0.9395], ["Ge", 0.5118, 0.954, 0.7342], ["O", 0.5208, 0.4981, 0.9637], ["O", 0.9534, 0.3052, 0.9157], ["Ge", 0.5046, 0.1825, 0.6502], ["O", 0.988, 0.0123, 0.6345], ["Ge", 0.6138, 0.9965, 0.8471], ["Hf", 0.657, 0.6911, 0.6643], ["O", 0.4715, 0.9974, 0.8673], ["Hf", 0.1838, 0.202, 0.7198], ["O", 0.0401, 0.5251, 0.7985], ["Ge", 0.8321, 0.3424, 0.9369], ["Ge", 0.0164, 0.6885, 0.6883], ["Ge", 0.8922, 0.5572, 0.877], ["O", 0.7835, 0.6111, 0.8591], ["Hf", 0.0459, 0.7548, 0.93], ["O", 0.6876, 0.9781, 0.7385], ["O", 0.5745, 0.7619, 0.7777], ["O", 0.5099, 0.0254, 0.6368], ["O", 0.1583, 0.8283, 0.9663], ["O", 0.1945, 0.7488, 0.8318], ["O", 0.663, 0.8352, 0.9657], ["O", 0.3156, 0.6039, 0.8064], ["O", 0.6569, 0.1064, 0.8152], ["O", 0.855, 0.2802, 0.7735], ["Ge", 0.2522, 0.8269, 0.8672], ["O", 0.1265, 0.0171, 0.7377], ["O", 0.3336, 0.4986, 0.9202], ["O", 0.8323, 0.1899, 0.9645], ["O", 0.6915, 0.3643, 0.9628], ["O", 0.3471, 0.1685, 0.6345], ["O", 0.7049, 0.6828, 0.9182], ["O", 0.2265, 0.9776, 0.8642], ["O", 0.2378, 0.8362, 0.6333], ["O", 0.5443, 0.3894, 0.9163], ["O", 0.3264, 0.163, 0.904], ["O", 0.477, 0.9324, 0.6966], ["O", 0.9401, 0.4406, 0.8619], ["O", 0.8546, 0.2308, 0.6387], ["Ge", 0.9742, 0.9552, 0.6706], ["Hf", 0.1312, 0.5287, 0.8346], ["O", 0.1053, 0.3053, 0.7399], ["O", 0.6805, 0.235, 0.9133], ["O", 0.9528, 0.7013, 0.7221], ["O", 0.3237, 0.6393, 0.6326], ["O", 0.3314, 0.3567, 0.6847], ["Ge", 0.3348, 0.5441, 0.8845], ["Ge", 0.6781, 0.5283, 0.939], ["Ge", 0.6801, 0.8264, 0.9276], ["O", 0.803, 0.8561, 0.6855], ["O", 0.501, 0.5757, 0.8709], ["O", 0.6724, 0.3999, 0.7558], ["O", 0.5188, 0.817, 0.9153], ["O", 0.1849, 0.3498, 0.6349], ["O", 0.5706, 0.8207, 0.8383], ["Ge", 0.329, 0.4821, 0.6567], ["O", 0.8325, 0.8183, 0.7536], ["O", 0.3314, 0.6826, 0.9639], ["O", 0.8887, 0.5088, 0.6771], ["Hf", 0.3342, 0.3189, 0.9333], ["Hf", 0.5181, 0.2022, 0.8886], ["Hf", 0.1873, 0.6937, 0.777], ["O", 0.6554, 0.3321, 0.6343], ["O", 0.797, 0.6717, 0.6361], ["O", 0.5655, 0.5591, 0.8158], ["O", 0.1644, 0.313, 0.9643]]}, "structure_after_r2scan": {"lattice_angstrom": [[9.228, 5.328, 0.0], [-9.228, 5.328, 0.0], [0.0, 0.0, 45.709]], "sites_fractional": [["Si", 0.0063, 0.5049, 0.5977], ["Si", 0.1805, 0.8339, 0.6011], ["Si", 0.9983, 0.9989, 0.6002], ["Si", 0.1712, 0.3364, 0.5993], ["Si", 0.3306, 0.6619, 0.5977], ["Si", 0.3343, 0.167, 0.5988], ["Si", 0.4997, 0.5017, 0.5986], ["Si", 0.6632, 0.8346, 0.6004], ["Si", 0.5016, 0.0036, 0.5996], ["Si", 0.6676, 0.3364, 0.5987], ["Si", 0.8291, 0.6687, 0.6017], ["Si", 0.8394, 0.1792, 0.6024], ["C", 0.1685, 0.6674, 0.5838], ["C", 0.3364, 0.0031, 0.585], ["C", 0.1661, 0.1659, 0.5864], ["C", 0.3344, 0.4987, 0.5841], ["C", 0.4971, 0.8349, 0.5861], ["C", 0.5003, 0.3352, 0.5852], ["C", 0.6654, 0.6688, 0.5853], ["C", 0.8318, 0.0044, 0.5875], ["C", 0.6695, 0.1689, 0.5863], ["C", 0.8343, 0.5029, 0.5866], ["C", 0.0036, 0.8319, 0.5881], ["C", 0.0033, 0.3349, 0.5855], ["Si", 0.1673, 0.6675, 0.5438], ["Si", 0.334, 0.0005, 0.5444], ["Si", 0.1668, 0.1667, 0.5449], ["Si", 0.3337, 0.4998, 0.5438], ["Si", 0.4998, 0.8342, 0.5447], ["Si", 0.5002, 0.334, 0.5443], ["Si", 0.6668, 0.6674, 0.5447], ["Si", 0.833, 0.0016, 0.5456], ["Si", 0.6677, 0.1669, 0.5449], ["Si", 0.8335, 0.5012, 0.545], ["Si", 0.0012, 0.8328, 0.5458], ["Si", 0.0006, 0.3331, 0.5446], ["C", 0.1667, 0.5, 0.5308], ["C", 0.3333, 0.8333, 0.5308], ["C", 0.1667, 1.0, 0.5308], ["C", 0.3333, 0.3333, 0.5308], ["C", 0.5, 0.6667, 0.5308], ["C", 0.5, 0.1667, 0.5308], ["C", 0.6667, 0.5, 0.5308], ["C", 0.8333, 0.8333, 0.5308], ["C", 0.6667, 1.0, 0.5308], ["C", 0.8333, 0.3333, 0.5308], ["C", 0.0, 0.6667, 0.5308], ["C", 0.0, 0.1667, 0.5308], ["Si", 0.1667, 0.5, 0.4894], ["Si", 0.3333, 0.8333, 0.4894], ["Si", 0.1667, 1.0, 0.4894], ["Si", 0.3333, 0.3333, 0.4894], ["Si", 0.5, 0.6667, 0.4894], ["Si", 0.5, 0.1667, 0.4894], ["Si", 0.6667, 0.5, 0.4894], ["Si", 0.8333, 0.8333, 0.4894], ["Si", 0.6667, 1.0, 0.4894], ["Si", 0.8333, 0.3333, 0.4894], ["Si", 0.0, 0.6667, 0.4894], ["Si", 0.0, 0.1667, 0.4894], ["C", 0.1667, 0.6667, 0.4756], ["C", 0.3333, 0.0, 0.4756], ["C", 0.1667, 0.1667, 0.4756], ["C", 0.3333, 0.5, 0.4756], ["C", 0.5, 0.8333, 0.4756], ["C", 0.5, 0.3333, 0.4756], ["C", 0.6667, 0.6667, 0.4756], ["C", 0.8333, 0.0, 0.4756], ["C", 0.6667, 0.1667, 0.4756], ["C", 0.8333, 0.5, 0.4756], ["C", 0.0, 0.8333, 0.4756], ["C", 0.0, 0.3333, 0.4756], ["Si", 0.1667, 0.6667, 0.4343], ["Si", 0.3333, 0.0, 0.4343], ["Si", 0.1667, 0.1667, 0.4343], ["Si", 0.3333, 0.5, 0.4343], ["Si", 0.5, 0.8333, 0.4343], ["Si", 0.5, 0.3333, 0.4343], ["Si", 0.6667, 0.6667, 0.4343], ["Si", 0.8333, 0.0, 0.4343], ["Si", 0.6667, 0.1667, 0.4343], ["Si", 0.8333, 0.5, 0.4343], ["Si", 0.0, 0.8333, 0.4343], ["Si", 0.0, 0.3333, 0.4343], ["C", 1.0, 0.5, 0.4206], ["C", 0.1667, 0.8333, 0.4206], ["C", 0.0, 0.0, 0.4206], ["C", 0.1667, 0.3333, 0.4206], ["C", 0.3333, 0.6667, 0.4206], ["C", 0.3333, 0.1667, 0.4206], ["C", 0.5, 0.5, 0.4206], ["C", 0.6667, 0.8333, 0.4206], ["C", 0.5, 1.0, 0.4206], ["C", 0.6667, 0.3333, 0.4206], ["C", 0.8333, 0.6667, 0.4206], ["C", 0.8333, 0.1667, 0.4206], ["Si", 1.0, 0.5, 0.3792], ["Si", 0.1667, 0.8333, 0.3792], ["Si", 0.0, 0.0, 0.3792], ["Si", 0.1667, 0.3333, 0.3792], ["Si", 0.3333, 0.6667, 0.3792], ["Si", 0.3333, 0.1667, 0.3792], ["Si", 0.5, 0.5, 0.3792], ["Si", 0.6667, 0.8333, 0.3792], ["Si", 0.5, 1.0, 0.3792], ["Si", 0.6667, 0.3333, 0.3792], ["Si", 0.8333, 0.6667, 0.3792], ["Si", 0.8333, 0.1667, 0.3792], ["C", 0.1667, 0.6667, 0.3654], ["C", 0.3333, 0.0, 0.3654], ["C", 0.1667, 0.1667, 0.3654], ["C", 0.3333, 0.5, 0.3654], ["C", 0.5, 0.8333, 0.3654], ["C", 0.5, 0.3333, 0.3654], ["C", 0.6667, 0.6667, 0.3654], ["C", 0.8333, 0.0, 0.3654], ["C", 0.6667, 0.1667, 0.3654], ["C", 0.8333, 0.5, 0.3654], ["C", 0.0, 0.8333, 0.3654], ["C", 0.0, 0.3333, 0.3654], ["H", 0.1667, 0.6667, 0.342], ["H", 0.3333, 0.0, 0.342], ["H", 0.1667, 0.1667, 0.342], ["H", 0.3333, 0.5, 0.342], ["H", 0.5, 0.8333, 0.342], ["H", 0.5, 0.3333, 0.342], ["H", 0.6667, 0.6667, 0.342], ["H", 0.8333, 0.0, 0.342], ["H", 0.6667, 0.1667, 0.342], ["H", 0.8333, 0.5, 0.342], ["H", 0.0, 0.8333, 0.342], ["H", 0.0, 0.3333, 0.342], ["Si", 0.9966, 0.4959, 0.9977], ["Si", 0.1645, 0.831, 0.0009], ["Si", 0.9989, 0.9987, 0.0018], ["Si", 0.1657, 0.3273, 0.9997], ["Si", 0.3319, 0.6665, 0.9994], ["Si", 0.3322, 0.1657, 0.0003], ["Si", 0.503, 0.4982, 0.9996], ["Si", 0.6662, 0.8318, 0.0004], ["Si", 0.4949, 0.9939, 0.9985], ["Si", 0.6678, 0.3357, 0.9994], ["Si", 0.8348, 0.6647, 0.9996], ["Si", 0.8293, 0.1678, 0.0008], ["C", 0.163, 0.6613, 0.0134], ["C", 0.3319, 0.9976, 0.0137], ["C", 0.1658, 0.1639, 0.0153], ["C", 0.3333, 0.498, 0.0122], ["C", 0.4983, 0.8309, 0.0139], ["C", 0.5007, 0.3319, 0.014], ["C", 0.6675, 0.6649, 0.0135], ["C", 0.8298, 0.0002, 0.0143], ["C", 0.6607, 0.1643, 0.0127], ["C", 0.8334, 0.4983, 0.014], ["C", 0.9974, 0.8303, 0.0144], ["C", 0.9994, 0.3319, 0.0134], ["Si", 0.1657, 0.6652, 0.0546], ["Si", 0.3337, 0.0001, 0.0548], ["Si", 0.167, 0.1667, 0.0554], ["Si", 0.3337, 0.4999, 0.0543], ["Si", 0.4999, 0.8334, 0.0548], ["Si", 0.5008, 0.3335, 0.0549], ["Si", 0.6673, 0.6664, 0.0548], ["Si", 0.8328, 0.0006, 0.0551], ["Si", 0.6652, 0.1663, 0.0545], ["Si", 0.834, 0.5002, 0.0548], ["Si", 0.9996, 0.8327, 0.0552], ["Si", 0.0006, 0.3339, 0.0546], ["C", 0.1667, 0.5, 0.0687], ["C", 0.3333, 0.8333, 0.0687], ["C", 0.1667, 1.0, 0.0687], ["C", 0.3333, 0.3333, 0.0687], ["C", 0.5, 0.6667, 0.0687], ["C", 0.5, 0.1667, 0.0687], ["C", 0.6667, 0.5, 0.0687], ["C", 0.8333, 0.8333, 0.0687], ["C", 0.6667, 1.0, 0.0687], ["C", 0.8333, 0.3333, 0.0687], ["C", 0.0, 0.6667, 0.0687], ["C", 0.0, 0.1667, 0.0687], ["Si", 0.1667, 0.5, 0.1102], ["Si", 0.3333, 0.8333, 0.1102], ["Si", 0.1667, 1.0, 0.1102], ["Si", 0.3333, 0.3333, 0.1102], ["Si", 0.5, 0.6667, 0.1102], ["Si", 0.5, 0.1667, 0.1102], ["Si", 0.6667, 0.5, 0.1102], ["Si", 0.8333, 0.8333, 0.1102], ["Si", 0.6667, 1.0, 0.1102], ["Si", 0.8333, 0.3333, 0.1102], ["Si", 0.0, 0.6667, 0.1102], ["Si", 0.0, 0.1667, 0.1102], ["C", 0.1667, 0.6667, 0.124], ["C", 0.3333, 0.0, 0.124], ["C", 0.1667, 0.1667, 0.124], ["C", 0.3333, 0.5, 0.124], ["C", 0.5, 0.8333, 0.124], ["C", 0.5, 0.3333, 0.124], ["C", 0.6667, 0.6667, 0.124], ["C", 0.8333, 0.0, 0.124], ["C", 0.6667, 0.1667, 0.124], ["C", 0.8333, 0.5, 0.124], ["C", 0.0, 0.8333, 0.124], ["C", 0.0, 0.3333, 0.124], ["Si", 0.1667, 0.6667, 0.1653], ["Si", 0.3333, 0.0, 0.1653], ["Si", 0.1667, 0.1667, 0.1653], ["Si", 0.3333, 0.5, 0.1653], ["Si", 0.5, 0.8333, 0.1653], ["Si", 0.5, 0.3333, 0.1653], ["Si", 0.6667, 0.6667, 0.1653], ["Si", 0.8333, 0.0, 0.1653], ["Si", 0.6667, 0.1667, 0.1653], ["Si", 0.8333, 0.5, 0.1653], ["Si", 0.0, 0.8333, 0.1653], ["Si", 0.0, 0.3333, 0.1653], ["C", 1.0, 0.5, 0.1789], ["C", 0.1667, 0.8333, 0.1789], ["C", 0.0, 0.0, 0.1789], ["C", 0.1667, 0.3333, 0.1789], ["C", 0.3333, 0.6667, 0.1789], ["C", 0.3333, 0.1667, 0.1789], ["C", 0.5, 0.5, 0.1789], ["C", 0.6667, 0.8333, 0.1789], ["C", 0.5, 1.0, 0.1789], ["C", 0.6667, 0.3333, 0.1789], ["C", 0.8333, 0.6667, 0.1789], ["C", 0.8333, 0.1667, 0.1789], ["Si", 1.0, 0.5, 0.2203], ["Si", 0.1667, 0.8333, 0.2203], ["Si", 0.0, 0.0, 0.2203], ["Si", 0.1667, 0.3333, 0.2203], ["Si", 0.3333, 0.6667, 0.2203], ["Si", 0.3333, 0.1667, 0.2203], ["Si", 0.5, 0.5, 0.2203], ["Si", 0.6667, 0.8333, 0.2203], ["Si", 0.5, 1.0, 0.2203], ["Si", 0.6667, 0.3333, 0.2203], ["Si", 0.8333, 0.6667, 0.2203], ["Si", 0.8333, 0.1667, 0.2203], ["C", 0.1667, 0.6667, 0.2341], ["C", 0.3333, 0.0, 0.2341], ["C", 0.1667, 0.1667, 0.2341], ["C", 0.3333, 0.5, 0.2341], ["C", 0.5, 0.8333, 0.2341], ["C", 0.5, 0.3333, 0.2341], ["C", 0.6667, 0.6667, 0.2341], ["C", 0.8333, 0.0, 0.2341], ["C", 0.6667, 0.1667, 0.2341], ["C", 0.8333, 0.5, 0.2341], ["C", 0.0, 0.8333, 0.2341], ["C", 0.0, 0.3333, 0.2341], ["H", 0.1667, 0.6667, 0.2575], ["H", 0.3333, 0.0, 0.2575], ["H", 0.1667, 0.1667, 0.2575], ["H", 0.3333, 0.5, 0.2575], ["H", 0.5, 0.8333, 0.2575], ["H", 0.5, 0.3333, 0.2575], ["H", 0.6667, 0.6667, 0.2575], ["H", 0.8333, 0.0, 0.2575], ["H", 0.6667, 0.1667, 0.2575], ["H", 0.8333, 0.5, 0.2575], ["H", 0.0, 0.8333, 0.2575], ["H", 0.0, 0.3333, 0.2575], ["O", 0.5072, 0.2117, 0.6869], ["O", 0.8227, 0.979, 0.9169], ["Ge", 0.8307, 0.1494, 0.8054], ["O", 0.8363, 0.6539, 0.9633], ["O", 0.4113, 0.2882, 0.7338], ["Ge", 0.4975, 0.3648, 0.6999], ["O", 0.3329, 0.1765, 0.9656], ["Ge", 0.7395, 0.2619, 0.7488], ["O", 0.8433, 0.998, 0.7945], ["O", 0.7594, 0.0677, 0.8669], ["O", 0.1808, 0.382, 0.8638], ["O", 0.4347, 0.6357, 0.6779], ["O", 0.091, 0.7752, 0.7764], ["O", 0.0311, 0.5158, 0.6324], ["Ge", 0.9469, 0.3847, 0.6595], ["O", 0.9786, 0.4847, 0.9617], ["O", 0.6396, 0.821, 0.6352], ["O", 0.3748, 0.8167, 0.756], ["O", 0.1825, 0.6842, 0.6872], ["O", 0.6375, 0.5319, 0.6936], ["Ge", 0.7381, 0.873, 0.7676], ["O", 0.0292, 0.0563, 0.8639], ["Hf", 0.971, 0.1375, 0.9407], ["O", 0.9749, 0.2522, 0.8288], ["O", 0.8331, 0.5049, 0.9175], ["O", 0.5583, 0.1121, 0.7459], ["Ge", 0.133, 0.0231, 0.8887], ["O", 0.0799, 0.1044, 0.6861], ["Ge", 0.4872, 0.2478, 0.7694], ["Ge", 0.5855, 0.4864, 0.8517], ["O", 0.0347, 0.8939, 0.9161], ["Hf", 0.9689, 0.1988, 0.8729], ["O", 0.2659, 0.8177, 0.916], ["O", 0.2813, 0.6479, 0.8725], ["O", 0.8447, 0.2893, 0.7179], ["Ge", 0.0019, 0.8135, 0.7499], ["O", 0.1185, 0.5402, 0.7401], ["O", 0.0493, 0.8267, 0.6707], ["O", 0.5482, 0.3084, 0.8565], ["O", 0.1227, 0.1876, 0.911], ["O", 0.9888, 0.9992, 0.9671], ["Ge", 0.0347, 0.3767, 0.7224], ["Ge", 0.4943, 0.661, 0.812], ["O", 0.075, 0.3832, 0.6839], ["O", 0.4843, 0.9776, 0.9627], ["O", 0.0504, 0.6801, 0.8884], ["Hf", 0.3549, 0.7884, 0.6647], ["O", 0.4883, 0.499, 0.635], ["Ge", 0.399, 0.8223, 0.9395], ["Ge", 0.5146, 0.932, 0.734], ["O", 0.5158, 0.489, 0.9638], ["O", 0.9459, 0.2929, 0.9156], ["Ge", 0.5051, 0.1772, 0.6502], ["O", 0.9837, 0.9991, 0.6348], ["Ge", 0.6005, 0.9703, 0.8478], ["Hf", 0.6564, 0.6845, 0.6646], ["O", 0.4607, 0.9736, 0.8684], ["Hf", 0.1882, 0.1777, 0.7211], ["O", 0.0327, 0.5036, 0.7986], ["Ge", 0.8234, 0.3278, 0.9372], ["Ge", 0.0105, 0.6666, 0.6889], ["Ge", 0.8817, 0.5352, 0.8775], ["O", 0.7725, 0.5885, 0.8599], ["Hf", 0.0339, 0.7293, 0.932], ["O", 0.6873, 0.9492, 0.739], ["O", 0.5695, 0.7327, 0.7784], ["O", 0.5095, 0.0202, 0.6369], ["O", 0.1581, 0.8212, 0.9661], ["O", 0.1818, 0.7209, 0.8349], ["O", 0.6618, 0.8278, 0.9654], ["O", 0.3071, 0.5858, 0.8066], ["O", 0.6459, 0.0784, 0.8156], ["O", 0.853, 0.2531, 0.7745], ["Ge", 0.242, 0.8013, 0.871], ["O", 0.1207, 0.9928, 0.7395], ["O", 0.3226, 0.4808, 0.9211], ["O", 0.8272, 0.1834, 0.9647], ["O", 0.6868, 0.3562, 0.9631], ["O", 0.348, 0.1652, 0.6347], ["O", 0.697, 0.6668, 0.9183], ["O", 0.2106, 0.9472, 0.8656], ["O", 0.2364, 0.8319, 0.6337], ["O", 0.5343, 0.3701, 0.9168], ["O", 0.3158, 0.1406, 0.9048], ["O", 0.4773, 0.9183, 0.6967], ["O", 0.9275, 0.4194, 0.8613], ["O", 0.8514, 0.2198, 0.6383], ["Ge", 0.9755, 0.9392, 0.6704], ["Hf", 0.1202, 0.5055, 0.8357], ["O", 0.096, 0.2718, 0.7393], ["O", 0.6691, 0.2124, 0.9148], ["O", 0.9522, 0.6786, 0.7233], ["O", 0.3232, 0.6344, 0.6327], ["O", 0.3334, 0.3502, 0.6855], ["Ge", 0.3243, 0.5184, 0.8851], ["Ge", 0.6689, 0.5121, 0.9392], ["Ge", 0.6798, 0.8151, 0.9274], ["O", 0.8051, 0.8485, 0.6859], ["O", 0.4897, 0.5464, 0.8723], ["O", 0.6735, 0.3767, 0.7581], ["O", 0.5187, 0.8069, 0.9154], ["O", 0.1853, 0.3449, 0.6351], ["O", 0.5589, 0.794, 0.8395], ["Ge", 0.3303, 0.4719, 0.6571], ["O", 0.8313, 0.7871, 0.7575], ["O", 0.3292, 0.6748, 0.9639], ["O", 0.8814, 0.4868, 0.6781], ["Hf", 0.3265, 0.3018, 0.9335], ["Hf", 0.5078, 0.1783, 0.8899], ["Hf", 0.1901, 0.6631, 0.775], ["O", 0.6557, 0.3271, 0.6345], ["O", 0.795, 0.665, 0.6362], ["O", 0.5491, 0.5297, 0.8169], ["O", 0.1594, 0.3043, 0.9645]]}, "definitions": "The barrier for holes is the channel's valence edge less the insulator's, and that for electrons is the insulator's conduction edge less the channel's. By our own rule, the glass's valence edge passes over one filled level for every 20 anions, which in oxides usually puts it 0.2 to 0.7 eV under the highest, and with nitrogen can put it further. Its conduction edge passes over up to as many empty levels that are spread over fewer than ten atoms.", "run_times": ["r²SCAN and HSE06 on the channel's crystal (8 atoms): 8 s on 16 vCPUs (Intel Xeon).", "melt, quench and vibrations of the glass with PET-MAD, 6 runs (111 atoms): 2,242 to 2,909 s each on 4 vCPUs (AMD EPYC).", "r²SCAN relaxation of the glass in the DFT code, 6 runs (111 atoms): 162 to 898 s each on 16 vCPUs (AMD EPYC).", "levels of the glass in the DFT code, once with HSE06 and twice with dielectric-dependent PBE0, 6 runs (111 atoms): 508 to 974 s each on 16 vCPUs (AMD EPYC).", "melt and quench of the insulator on the channel with PET-MAD, 10 runs (282 atoms): 1,278 to 1,921 s each on 16 vCPUs (AMD EPYC).", "r²SCAN relaxation of the stack in the DFT code, 10 runs (378 atoms): 232 to 785 s each on 16 vCPUs (Intel Xeon)."]}